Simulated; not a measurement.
{"formula": "CuMgIn4S8", "space_group": "R3m", "property": "orbital make-up of the electronic states", "method": {"name": "r²SCAN, with Löwdin's projections of the states", "program": "our DFT code", "known_error": "In our tests on 61 crystals, our DFT code and VASP agreed within 0.05 eV on a centre and 1 point on a share nine times in ten, but another choice of orbitals often changes a share by 10 to 60% of itself, and typically moves a centre by 0.1 eV, or by 0.3 for an early metal's d and 0.7 for a metal's p."}, "notes": ["Our DFT code projects the states on free atoms' orbitals, made orthogonal by Löwdin's method, and our own script averages over energy, so counts and shares are approximate.", "A shell's centre is the mean energy of the middle 80% of its filled states, over all its element's atoms, and its marks are the means around their 10% and 90% points. Its count includes its share of the bonds, so a formally empty shell has one too.", "Energies are from the Fermi level, and states are counted down to −12 eV, or −17 for In 5s, In 5p and S 3p. A shell may have gaps between its marks, so its centre is a mean and needn't be a level. Weight in a distant band can pull a mark far out, and the centre too.", "Densities of states are of both spins, and are converged to about 5%, except beside narrow peaks and in dips. Those at the Fermi level are averaged over about 0.1 eV, so beside a steep edge they take in its tail.", "The rest of the states lies in shells that aren't named, such as most elements' outer s, or in no orbital, as between the atoms. Most metals' empty p shells aren't projected on, so their neighbours' counts and shares take in part of that weight.", "These states are calculated without spin–orbit coupling, which would split In 5p.", "The remaining notes are on the crystal's structure and ground state.", "r²SCAN can give a metal moments that are too large, or that the real one lacks, and can choose the wrong order."], "values": {"filled_shells": {"Cu 3d": {"electrons_per_atom": 9.6, "centre_eV": -2.01, "lower_mark_eV": -3.4, "upper_mark_eV": -0.6}, "In 5s": {"electrons_per_atom": 0.9, "centre_eV": -6.3, "lower_mark_eV": -12.9, "upper_mark_eV": -3.4}, "In 5p": {"electrons_per_atom": 1.5, "centre_eV": null, "lower_mark_eV": null, "upper_mark_eV": -1.7}, "S 3p": {"electrons_per_atom": 4.8, "centre_eV": -2.43, "lower_mark_eV": -5.1, "upper_mark_eV": -0.6}}, "states_at_the_fermi_level_per_eV_per_atom": 0.33, "mean_states_per_eV_per_atom_in_ranges_from_the_fermi_level": {"−1.5 to 0 eV": 0.8, "−0.3 to 0 eV": 0.44, "0 to 0.3 eV": 0.24, "0 to 1.5 eV": 0.048}, "shares_at_the_fermi_level_percent": {"S 3p": 65, "Cu 3d": 30, "In 5p": 1, "the rest": 3}, "states_at_the_fermi_level_per_eV_per_atom_of_its_element": {"Cu 3d": 1.41, "In 5s": 0.004, "In 5p": 0.013, "S 3p": 0.38}}, "structure": {"cell": {"a": 7.565, "c": 18.306}, "sites": [["Cu", "3a", 0, 0, 0], ["Mg", "3a", 0, 0, 0.3751], ["In", "3a", 0, 0, 0.7606], ["In", "9b", 0.1616, 0.8384, 0.2148], ["S", "3a", 0, 0, 0.1294], ["S", "3a", 0, 0, 0.6238], ["S", "9b", 0.1526, 0.8474, 0.4644], ["S", "9b", 0.1702, 0.8298, 0.9628]], "relaxed_in": "r²SCAN", "starting_structure": "a calculated one from the Alexandria database"}, "ground_state": {"method": "r²SCAN", "program": "our DFT code", "energy_above_hull_meV_per_atom": 48, "magnetic_order": "ferromagnetic"}, "notes_on_the_results": {"notes": ["Part of In 5p lies far down, among the s bands, which pull its lower mark down to −12.9 eV, and can pull its centre too, which comes out at −6.19 eV, so neither is given as a value.", "Within 1.5 eV of the Fermi level the density of states, per eV and atom and averaged over about 0.1 eV, is highest (1.09) at −0.70 eV. Unaveraged, it is under 0.002, as in a gap or a very light band, from about +0.22 to +1.32 eV.", "The remaining notes are on the crystal's structure and ground state.", "The ground state's Fermi level lies about 0.2 eV below a gap of about 1.0 eV, with 1 hole between them for every 14 atoms."]}, "run_times": {"this_property": ["Our DFT code, r²SCAN single point with density of states (14 atoms, 6×6×6 k-mesh, 11×11×11 k-mesh for the density of states, spin-polarised): 1.9 min on 16 vCPUs (AMD EPYC)."]}}